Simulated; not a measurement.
{"formula": "CaRu2Al9", "space_group": "P6/mmm", "property": "Bader charges", "method": {"name": "r²SCAN, with Bader's analysis of the density", "program": "our DFT code", "known_error": "In our tests on over 100 crystals, our DFT code's and VASP's mean charges of an element differed by 0.01 e in the median, and by about 0.3 e at most, in perchlorates, where our DFT code's match a calculation with all the electrons."}, "notes": ["Sites are numbered by element in the order of the structure's list, and are given only where an element's atoms differ by 0.05 e or more.", "A Bader charge is not an oxidation state: in a salt it's usually smaller, and in an alloy it also counts how the atoms share the space.", "Our own script averages the atoms' charges, and gives any maximum of the density on a bond between two like atoms of a non-metal or metalloid to those atoms.", "Electrons between the atoms, as in an electride, count as an atom's unless the density has a maximum there."], "structure": {"cell": {"a": 8.528, "c": 3.245}, "sites": [["Ca", "1a", 0, 0, 0], ["Ru", "2c", "1/3", "2/3", 0], ["Al", "3f", 0.5, 0, 0], ["Al", "6m", 0.1948, 0.3896, 0.5]], "relaxed_in": "r²SCAN", "starting_structure": "a calculated one from the Alexandria database"}, "values": {"mean_charges_e": {"Ca": 1.3, "Ru": -4.61, "Al": 0.88}, "charges_of_unlike_sites_e": {"Al1": 1.49, "Al2": 0.58}, "mean_basin_volumes_Å3": {"Ca": 14.6, "Ru": 34.8, "Al": 13.4}}, "ground_state": {"method": "r²SCAN", "program": "our DFT code", "energy_above_hull_meV_per_atom": 90, "magnetic_order": "none"}, "run_times": {"this_property": ["Our DFT code, r²SCAN single point with Bader charges (12 atoms, 540 k-points): 81 s on 4 vCPUs (Intel Xeon)."]}}